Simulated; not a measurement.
{"formula": "Ba2MgV2Si4O14", "space_group": "P1", "property": "relaxed structure and formation energy", "method": {"name": "r²SCAN+U (U = 1 eV on V)", "program": "dft", "known_error": "On oxides and halides with a U in our tests, it missed measured formation enthalpies by 0.03 eV per atom and volumes by 1% on average. Its competing phases and elements may have used any of our builds. Put on one zero, their energies agreed within 0.13 meV per atom in nine of ten, but about one magnetic run in fifty ended in another state."}, "notes": ["A learned potential took the relaxation's first steps, and DFT finished it. No distortion of lower symmetry was looked for, except any that an order of spins or orbitals brings, so the crystal may be unstable against one.", "The hull is built from a list of measured and predicted phases of these elements, in the same method. Most of those were relaxed by a learned potential and then loosely by DFT, which in a few left the potential's cell as it was.", "The energies of the metals with a U, and of O₂, F₂ and Cl₂, each have a shift that is fitted to measured formation enthalpies.", "A label such as Ba1 counts that element's sites, in the structure's order.", "In our tests on oxides, the gap in r²SCAN with a U missed measured ones by 0.5 eV on average, and was about as often too wide as too narrow.", "r²SCAN+U can choose the wrong magnetic order, or give one to a crystal that really has none."], "caution": "Some of these results are doubtful; see the notes after them.", "structure": {"cell": {"a": 5.526, "b": 7.327, "c": 8.016, "alpha": 89.24, "beta": 72.29, "gamma": 85.65}, "sites": [["Ba", "1a", 0, 0, 0], ["Ba", "1a", 0.4011, 0.4888, 0.1692], ["Mg", "1a", 0.0386, 0.3877, 0.725], ["V", "1a", 0.2663, 0.7102, 0.6472], ["V", "1a", 0.3293, 0.9954, 0.3421], ["Si", "1a", 0.5916, 0.2108, 0.7772], ["Si", "1a", 0.6669, 0.7712, 0.7586], ["Si", "1a", 0.8156, 0.7163, 0.3417], ["Si", "1a", 0.8219, 0.2767, 0.3688], ["O", "1a", 0.0861, 0.8015, 0.2742], ["O", "1a", 0.108, 0.1866, 0.2718], ["O", "1a", 0.2163, 0.9448, 0.573], ["O", "1a", 0.2591, 0.5089, 0.5241], ["O", "1a", 0.2938, 0.2633, 0.8259], ["O", "1a", 0.3874, 0.7025, 0.8564], ["O", "1a", 0.6125, 0.1809, 0.3063], ["O", "1a", 0.6171, 0.8041, 0.244], ["O", "1a", 0.6488, 0.9889, 0.8009], ["O", "1a", 0.6786, 0.741, 0.5531], ["O", "1a", 0.737, 0.2958, 0.9008], ["O", "1a", 0.7708, 0.2753, 0.582], ["O", "1a", 0.8416, 0.493, 0.3013], ["O", "1a", 0.9028, 0.6683, 0.8062]], "relaxed_in": "r²SCAN+U (U = 1 eV on V)", "before_relaxation": {"source": "a calculated one from the Alexandria database", "space_group": "P1", "cell": {"a": 5.604, "b": 7.413, "c": 8.147, "alpha": 89.21, "beta": 72.11, "gamma": 85.63}, "sites": [["Ba", "1a", 0, 0, 0], ["Ba", "1a", 0.4034, 0.4884, 0.1716], ["Mg", "1a", 0.0413, 0.3867, 0.7253], ["V", "1a", 0.2709, 0.7093, 0.6472], ["V", "1a", 0.3315, 0.9955, 0.3433], ["Si", "1a", 0.5928, 0.2102, 0.776], ["Si", "1a", 0.671, 0.7721, 0.7581], ["Si", "1a", 0.8182, 0.7155, 0.3431], ["Si", "1a", 0.823, 0.276, 0.3691], ["O", "1a", 0.088, 0.8002, 0.2732], ["O", "1a", 0.1087, 0.1865, 0.2723], ["O", "1a", 0.2129, 0.9473, 0.5751], ["O", "1a", 0.2589, 0.5059, 0.5241], ["O", "1a", 0.2953, 0.2605, 0.8256], ["O", "1a", 0.3921, 0.7042, 0.8564], ["O", "1a", 0.6163, 0.1813, 0.3039], ["O", "1a", 0.6188, 0.8028, 0.2471], ["O", "1a", 0.6532, 0.9892, 0.801], ["O", "1a", 0.6818, 0.7415, 0.5536], ["O", "1a", 0.7374, 0.2968, 0.898], ["O", "1a", 0.7694, 0.273, 0.5808], ["O", "1a", 0.8433, 0.4925, 0.3027], ["O", "1a", 0.9054, 0.6697, 0.8061]]}}, "values": {"formation_energy_eV_per_atom": -3.003, "energy_above_hull_meV_per_atom": 93, "band_gap_eV": 1.22, "gap_is_direct": false, "least_direct_gap_eV": 1.24, "density_g_per_cm3": 3.97, "volume_Å3_per_atom": 13.4, "magnetic_order": "ferromagnetic", "kind_of_order_is_decided_in_this_method": false, "net_moment_μB_per_formula_unit": 4.0, "dimensions_of_bonding": 3, "is_polar": true, "nearest_neighbours_Å": {"Si–O": 1.59, "V–O": 1.8, "Mg–O": 1.95, "Ba–O": 2.71}, "neighbours": {"Ba1": "11 O at 2.71 to 3.45 Å, 5 Si at 3.37 to 3.66 Å and 1 V at 3.44 Å", "Ba2": "10 O (9 at 2.71 to 2.96 and 1 at 3.45 Å) and 5 Si at 3.42 to 3.60 Å [1 more O at 3.66 Å]", "Mg": "5 O at 1.95 to 2.33 Å [distorted MgO₅ trigonal bipyramid]", "V1": "5 O at 1.80 to 2.20 Å [distorted VO₅ trigonal bipyramid]", "V2": "5 O at 1.81 to 2.21 Å [VO₅ square pyramid]", "Si1, Si2, Si3 and Si4": "4 O at 1.59 to 1.67 Å [SiO₄ tetrahedron, angles 100 to 117°]", "O1, O2, O6, O7 and O8": "1 Si at 1.60 to 1.63 Å, 1 V at 1.98 to 2.21 Å (Si–O–V 96 to 152°) and 2 Ba at 2.75 to 2.97 Å", "O3": "2 V at 1.81 and 1.84 Å (119° apart) and 1 Ba at 3.28 Å", "O4": "1 V at 1.80 Å, 1 Mg at 1.95 Å and 1 Ba at 2.71 Å", "O5": "1 Si at 1.59 Å, 1 Mg at 1.99 Å and 2 Ba at 2.71 and 3.45 Å", "O9": "2 Si at 1.62 and 1.65 Å (158° apart) and 2 Ba at 2.87 and 3.45 Å", "O10": "2 Si at 1.64 and 1.65 Å (156° apart) and 1 V at 2.20 Å", "O11": "1 Si at 1.61 Å, 1 Mg at 1.98 Å and 2 Ba at 2.71 and 2.76 Å", "O12": "2 Si at 1.65 and 1.66 Å (148° apart) and 1 Mg at 2.33 Å", "O13": "2 Si at 1.66 and 1.67 Å (151° apart) and 2 Ba at 2.94 and 2.95 Å", "O14": "1 Si at 1.60 Å, 1 V at 2.07 Å, 1 Mg at 2.17 Å and 1 Ba at 3.07 Å"}, "shortest_distances_of_other_pairs_Å": {"V–Si": 2.69, "Mg–V": 2.74, "Mg–Si": 2.79, "V–V": 3.15, "Si–Si": 3.18, "Ba–Mg": 3.55}, "lowest_mixture_of_other_formulas": [{"formula": "BaSi2O5", "space_group": "Pnma", "share_of_atoms": 0.556, "formation_energy_eV_per_atom": -3.268, "structure_is_from": "the Materials Project"}, {"formula": "V2O3", "space_group": "C2/c", "share_of_atoms": 0.217, "formation_energy_eV_per_atom": -2.517, "structure_is_from": "the Materials Project"}, {"formula": "Mg2SiO4", "space_group": "Pnma", "share_of_atoms": 0.122, "formation_energy_eV_per_atom": -3.164, "structure_is_from": "the Materials Project"}, {"formula": "Ba2MgSi2O7", "space_group": "P-42_1m", "share_of_atoms": 0.104, "formation_energy_eV_per_atom": -3.307, "structure_is_from": "the Materials Project"}], "energy_above_that_mixture_meV_per_atom": 93}, "notes_on_the_results": {"notes": ["Another state ties with parallel spins, which are shown by convention.", "Through its 11 O, Ba1 shares a face with 1 V, edges with 3 Ba, 1 Mg, 2 V and 6 Si, and corners with 3 Ba, 1 Mg and 1 V. Through its 10 O, Ba2 shares edges with 3 Ba, 2 V and 5 Si, and corners with 3 Ba, 3 Mg, 2 V and 1 Si. Through its 5 O, Mg shares edges with 1 Ba, 1 V and 1 Si, and corners with 4 Ba and 3 Si. Through its 5 O, V1 shares a face with 1 Ba, edges with 1 Mg and 1 Si, and corners with 2 Ba, 1 V (V–O–V 119°) and 2 Si. Through its 5 O, V2 shares edges with 4 Ba, and corners with 1 Ba, 1 V (V–O–V 119°) and 4 Si. Through its 4 O, each Si shares edges with 2 to 3 Ba, 0 to 1 Mg and 0 to 1 V, and corners with 0 to 1 Ba, 0 to 1 Mg, 0 to 3 V and 2 Si (Si–O–Si 148 to 158°).", "The formation energy is relative to bcc Ba, hcp Mg, V's fitted energy, diamond Si and O₂'s fitted energy.", "No other structure of this formula was found to lie lower.", "The magnetic order is undecided, since the lowest states are too close to rank with confidence.", "Occupations of the d shells' natural orbitals, out of 1 for each spin, with U = 1 eV on V: V1, majority 0.99, 0.92, 0.31, 0.26, 0.19 and minority 0.22, 0.21, 0.16, 0.11, 0.06; V2, majority 0.99, 0.97, 0.32, 0.22, 0.17 and minority 0.19, 0.16, 0.12, 0.08, 0.06.", "The electrons with a U may settle in several states, and this is the lowest that a search found in this cell.", "The band gap is indirect, from Γ to a point near k = (0.33, −0.2, 0). Both edges of the gap belong to the majority spin. The least direct gap within one spin lies at the zone-boundary point k = (0.5, 0, 0.5). Here k is in the reciprocal axes of the conventional cell."]}, "run_times": {"relaxation_and_ground_state": ["The learned potential PET-OMat, first guess at the structure, which DFT may not use (23 atoms): 13 s on 4 vCPUs (AMD EPYC).", "r²SCAN+U single point, 34 runs (spin-polarised): from 12 s (23 atoms, 24 k-points, light settings) to 7.2 min (92 atoms, 48 k-points) on 16 vCPUs (AMD EPYC), summing to 29 min.", "r²SCAN+U single point (23 atoms, 36 k-points, light settings): 34 s on 4 vCPUs (AMD EPYC).", "r²SCAN+U search for the lowest filling of the orbitals, 2 runs (23 atoms, 12 k-points, spin-polarised, light settings): 32 to 96 s each on 4 vCPUs (AMD EPYC).", "r²SCAN+U relaxation, 5 runs (spin-polarised): from 40 s (23 atoms, 36 k-points, 8 steps) to 2.6 min (92 atoms, 8 k-points, 8 steps) on 16 vCPUs (AMD EPYC), summing to 6.3 min.", "r²SCAN+U single point with band energies, 2 runs (23 atoms, 192 k-points, spin-polarised): 77 s (bands at 44 k-points) and 78 s (bands at 150 k-points) on 16 vCPUs (AMD EPYC).", "Together these used 10 vCPU-hours."]}}